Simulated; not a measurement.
{"property": "binding energies and charge levels of a defect pair", "host": "monoclinic ZrO₂", "formula": "ZrO2", "space_group": "P2_1/c", "defect": "Al on a site of Zr next to Sr on a site of Zr", "symbol": "Al_Zr–Sr_Zr", "method": "The defects' values and the gaps are calculated by DFT, and not measured. The main ones are the hybrid HSE06's, with PBE0's and r²SCAN's beside them where those were obtained. The program is the DFT code, a plane-wave PAW code, at 420 eV, with one mean-value k-point in each supercell. In every functional the cell is held at r²SCAN's lattice, and the host's sites and the distances between them are r²SCAN's. At each charge r²SCAN relaxed many starts in the small cell (sites, bonds made or broken, spins and random moves), and the best of those in the main cell. HSE06 then relaxed the best few at the charges that might be stable, with further starts where a carrier might settle on one atom. PBE0, whose gap is wider, relaxed HSE06's lowest states again. Charged cells have Kumagai and Oba's correction (Phys. Rev. B 89, 195205), by our own code, with the static permittivity. Band edges are the perfect crystal's in the same functional, a hybrid's from a coarse mesh plus r²SCAN's change to a fine one, and they aren't shifted to the measured gap. As a check of the size, r²SCAN's lowest structures were relaxed again in the large cell. There is no spin–orbit coupling, dispersion term or vibrational energy. Each run's spin is collinear and fixed. Open shells with no net spin were tried only on dangling bonds in a covalent crystal, or where some moments had turned over by themselves. Holes on separate anions were mostly tried only with parallel spins, so their net spin is undecided.", "known_error": "Against 60 measured levels of pairs, most of them in Si and none a deep one in an oxide, this method's HSE06 missed by 0.09 eV on average and by at most 0.42, so close levels or spins may be in the wrong order, and 14 of the 60 came out metastable or at or beyond a band's edge. Against 18 measured binding energies HSE06 missed by 0.21 eV on average and by at most 0.74, nearly always binding too strongly. Other functionals' values weren't checked against measurements. Levels in wide-gap oxides and nitrides are probably less sure, since they move with the share of exact exchange. The large cell moved about 95% of r²SCAN's levels and bindings by 0.09 eV or less, though it tends to move a layered host's further. Searching 61 defects again, with three times the random moves, found a lower state in HSE06 for 5 of them, by 0.2 to 0.5 eV, and at 7 of 183 stable charges.", "definitions": "The two parts are nearest neighbours of their kinds of site, and an interstitial lies beside its partner or on an atom beside it. A binding energy is the separate parts' energy less the pair's, so it's positive where they attract. At a fixed charge the parts share it in the cheapest way that their counted states allow, which may leave a hole (h⁺) or an electron (e⁻) to the crystal. At a given Fermi level each has its own stable charge, and electrons come and go at that level. A neutral defect is the lowest of its neutral state and its charged ones with their carriers given to the crystal, at the band's edge or self-trapped. Each charge has the lowest sites, shape and spin that were found for it, so a level may join states on unlike sites. Levels are thermodynamic. Stable charges, structures and unlabelled values are HSE06's. A level at or just beyond an edge is of a localised state, and may lie inside the real gap, above all where HSE06's is too narrow. Another functional's values are for the same charges, from its own valence band, and may lie outside its own gap. They're left out where no such state was obtained in it, or its lowest isn't counted. A state isn't counted if a carrier has over 30% of its weight spread on the far half of the atoms, so shallow, hydrogen-like levels are missing, and such a donor or acceptor shows as charged across the gap. Nor is one in which the host breaks down at an extreme charge, by joining its anions with more holes than the parts bring or by further atoms leaving their sites, though most that have a milder charge's shape do count, as do most pairs with v_O at +2. Such states weren't searched in full. A state's energy is its cell's less the perfect cell's, with its electrons exchanged at the valence band's top and no reservoir for its atoms. Its nearest atoms are in Å from its middle. An atom's moment is the spin in its share of the cell, which can be a neighbour's dangling bond's. A small v is a vacancy.", "notes_with_values_in_HSE06_unless_they_name_another_method": ["Some of these results are doubtful; see the notes after them."], "band_gap_eV": {"HSE06": 5.21, "PBE0": 5.97, "r2SCAN": 4.16}, "binding_energies": {"at_fixed_charge": [{"reaction": "Al_Zr(0) + Sr_Zr(0) → Al_Zr–Sr_Zr(0)", "binding_eV": {"HSE06": 1.35, "PBE0": 1.36, "r2SCAN": 1.44, "r2SCAN_in_the_large_cell": 1.41}}, {"reaction": "Al_Zr(-1) + Sr_Zr(0) → Al_Zr–Sr_Zr(-1)", "binding_eV": {"HSE06": 1.65, "PBE0": 1.65, "r2SCAN": 1.62, "r2SCAN_in_the_large_cell": 1.58}}, {"reaction": "Al_Zr(-1) + Sr_Zr(-2) → Al_Zr–Sr_Zr(-3)", "binding_eV": {"HSE06": 0.24, "PBE0": 0.24, "r2SCAN": 0.25, "r2SCAN_in_the_large_cell": 0.18}}], "by_fermi_level_in_HSE06": [{"fermi_level": "the host's own trapped hole's", "reaction": "Al_Zr(+1) + Sr_Zr(+2) + 3 e⁻ → Al_Zr–Sr_Zr(0)", "doubt": "Undecided, since in HSE06 it would move by -1.4 eV with the rearranged states that aren't counted.", "binding_eV": {"HSE06": 0.64}}, {"fermi_level": "mid-gap", "reaction": "Al_Zr(-1) + Sr_Zr(-2) → Al_Zr–Sr_Zr(-3)", "binding_eV": {"HSE06": 0.24}}, {"fermi_level": "the conduction band's bottom", "reaction": "Al_Zr(-1) + Sr_Zr(-2) → Al_Zr–Sr_Zr(-3)", "binding_eV": {"HSE06": 0.24}}], "between_neutral_defects_in_HSE06": {"binding_eV": {"HSE06": 1.35}, "with_their_carriers_in_the_crystal": []}, "further_apart_in_r2SCAN": {"charge": -3, "about": "Some pairings beyond nearest neighbours, on the nearest pair's kinds of site, each relaxed once at its spin, with no search. A negative energy means that it's bound more strongly.", "pairings": [{"sites_apart_Å": 4.56, "energy_above_the_nearest_pair_eV": {"r2SCAN": 0.49}}]}}, "stable_charges_in_HSE06": [0, -1, -3], "charge_transition_levels": [{"transition": "(0/-1)", "above_valence_band_eV": {"HSE06": 0.61, "PBE0": 1.0, "r2SCAN": 0.07, "r2SCAN_in_the_large_cell": 0.08}, "below_conduction_band_in_HSE06_eV": 4.6}, {"transition": "(-1/-3)", "above_valence_band_eV": {"HSE06": 1.99, "PBE0": 2.37, "r2SCAN": 1.21, "r2SCAN_in_the_large_cell": 1.23}, "below_conduction_band_in_HSE06_eV": 3.22}], "levels_of_metastable_charges_between": [{"transition": "(-1/-2)", "above_valence_band_eV": {"HSE06": 2.11, "r2SCAN": 1.18}, "below_conduction_band_in_HSE06_eV": 3.09}, {"transition": "(-2/-3)", "above_valence_band_eV": {"HSE06": 1.86, "r2SCAN": 1.23}, "below_conduction_band_in_HSE06_eV": 3.35}], "parts_alone": {"Al_Zr": {"stable_charges_in_HSE06": [1, 0, -1], "charge_transition_levels": [{"transition": "(+1/0)", "above_valence_band_eV": {"HSE06": 0.54, "PBE0": 0.92, "r2SCAN": 0.0, "r2SCAN_in_the_large_cell": -0.01}, "below_conduction_band_in_HSE06_eV": 4.67}, {"transition": "(0/-1)", "above_valence_band_eV": {"HSE06": 0.91, "PBE0": 1.3, "r2SCAN": 0.26, "r2SCAN_in_the_large_cell": 0.25}, "below_conduction_band_in_HSE06_eV": 4.3}]}, "Sr_Zr": {"stable_charges_in_HSE06": [2, 0, -2], "charge_transition_levels": [{"transition": "(+2/0)", "above_valence_band_eV": {"HSE06": 0.35, "PBE0": 0.72}, "below_conduction_band_in_HSE06_eV": 4.86}, {"transition": "(0/-2)", "above_valence_band_eV": {"HSE06": 1.28, "PBE0": 1.67, "r2SCAN": 0.52, "r2SCAN_in_the_large_cell": 0.53}, "below_conduction_band_in_HSE06_eV": 3.93}], "levels_of_metastable_charges_between": [{"transition": "(+2/+1)", "above_valence_band_eV": {"HSE06": 0.53, "PBE0": 0.91}, "below_conduction_band_in_HSE06_eV": 4.68}, {"transition": "(+1/0)", "above_valence_band_eV": {"HSE06": 0.17, "PBE0": 0.54, "r2SCAN": -0.39, "r2SCAN_in_the_large_cell": -0.35}, "below_conduction_band_in_HSE06_eV": 5.03}, {"transition": "(0/-1)", "above_valence_band_eV": {"HSE06": 1.52, "PBE0": 1.9, "r2SCAN": 0.61, "r2SCAN_in_the_large_cell": 0.63}, "below_conduction_band_in_HSE06_eV": 3.69}, {"transition": "(-1/-2)", "above_valence_band_eV": {"HSE06": 1.05, "PBE0": 1.43, "r2SCAN": 0.42, "r2SCAN_in_the_large_cell": 0.43}, "below_conduction_band_in_HSE06_eV": 4.16}]}}, "states": [{"method": "HSE06", "charge": 0, "stable_for_fermi_levels_eV": [0.0, 0.61], "net_spin_μB": 1, "structure": "One Al lies 0.49 Å from a 7-fold site of Zr, with 5 O at 1.79 to 1.98 Å. One Sr lies 0.35 Å from a 7-fold site of Zr, with 7 O at 2.31 to 2.89 Å. One O lies between the sites, with 1 O at 1.45 Å, 1 Al at 1.92 Å, 2 Zr at 2.26 to 2.88 Å and 1 Sr at 2.89 Å. A 3-fold site of O is empty, 2.43 Å from the Al, 1.75 Å from the Sr and 1.15 Å from the O. Its largest moments, in μB, are 0.71 on O and 0.24 on O.", "energy_eV": {"HSE06": 4299.172}, "of_which_Kumagai_Oba_correction_eV": 0, "nearest_atoms": ["Al 0.94 1.57 -0.67", "Sr -1.65 -1.24 -0.08", "O 0.88 0.04 0.48", "O 2.11 -0.02 1.25", "O -0.71 2.26 -0.70", "O 2.05 2.67 -1.66", "O 0.25 0.48 -2.10", "O 1.70 2.54 0.88", "Zr 0.59 -1.11 2.40", "O -2.70 0.19 -1.55", "O -0.75 -3.37 -0.59", "O -1.04 -2.13 2.06", "O -3.09 0.22 1.25", "O 2.72 -0.02 -1.50", "O -3.03 -2.57 -1.76", "O -3.51 -2.62 1.06", "O -0.61 0.47 2.91", "O 1.67 -2.61 0.98", "Zr 3.26 -1.48 -0.08", "O -0.21 -5.51 0.26"], "next_state_found": {"method": "HSE06", "higher_by_eV": {"HSE06": 0.05}, "net_spin_μB": 1, "structure": "One O lies between the sites, with 1 O at 1.45 Å, 1 Al at 1.91 Å, 2 Zr at 2.25 to 2.88 Å and 1 Sr at 2.89 Å. One Al lies 0.48 Å from a 7-fold site of Zr, with 5 O at 1.80 to 1.99 Å. One Sr lies 0.38 Å from a 7-fold site of Zr, with 7 O at 2.29 to 2.89 Å. A 3-fold site of O is empty, 1.15 Å from the O, 2.42 Å from the Al and 1.75 Å from the Sr. Its largest moments, in μB, are 0.80 on O and 0.10 on O."}}, {"method": "HSE06", "charge": -1, "stable_for_fermi_levels_eV": [0.61, 1.99], "net_spin_μB": 0, "structure": "One O lies between the sites, with 1 O at 1.45 Å, 1 Al at 1.91 Å, 2 Zr at 2.26 to 2.88 Å and 1 Sr at 2.89 Å. One Al lies 0.48 Å from a 7-fold site of Zr, with 5 O at 1.80 to 1.98 Å. One Sr lies 0.35 Å from a 7-fold site of Zr, with 7 O at 2.28 to 2.89 Å. A 3-fold site of O is empty, 1.16 Å from the O, 2.43 Å from the Al and 1.75 Å from the Sr.", "energy_eV": {"HSE06": 4299.784}, "of_which_Kumagai_Oba_correction_eV": 0.207, "nearest_atoms": ["O 0.88 0.05 0.48", "Al 0.95 1.56 -0.68", "Sr -1.65 -1.24 -0.08", "O 2.11 -0.02 1.25", "O -0.71 2.26 -0.70", "O 2.04 2.68 -1.66", "O 0.25 0.47 -2.11", "O 1.70 2.53 0.87", "Zr 0.59 -1.12 2.39", "O -0.66 -3.16 -0.79", "O -2.71 0.20 -1.56", "O -1.05 -2.14 2.06", "O -3.11 0.23 1.25", "O 2.70 0.00 -1.48", "O -3.08 -2.56 -1.75", "O -3.52 -2.63 1.07", "O -0.62 0.47 2.90", "O 1.66 -2.60 0.99", "Zr 3.24 -1.50 -0.09"], "next_state_found": {"method": "HSE06", "higher_by_eV": {"HSE06": 0.22}, "net_spin_μB": 0, "structure": "One O lies between the sites, with 1 O at 1.45 Å, 1 Al at 1.93 Å, 1 Zr at 2.23 Å and 1 Sr at 2.82 Å. One Al lies 0.61 Å from a 7-fold site of Zr, with 5 O at 1.78 to 1.98 Å. One Sr lies 0.39 Å from a 7-fold site of Zr, with 8 O at 2.28 to 3.08 Å. A 3-fold site of O is empty, 1.28 Å from the O, 2.60 Å from the Al and 1.68 Å from the Sr."}}, {"method": "HSE06", "charge": -2, "stable_for_fermi_levels_eV": null, "net_spin_μB": 1, "structure": "One Al lies 0.36 Å from a 7-fold site of Zr, with 6 O at 1.85 to 2.23 Å. One Sr lies 0.33 Å from a 7-fold site of Zr, with 7 O at 2.29 to 2.58 Å. Those two atoms are 3.79 Å apart. Its largest moments, in μB, are 0.56 on O and 0.42 on O.", "energy_eV": {"HSE06": 4301.899}, "of_which_Kumagai_Oba_correction_eV": 0.587}, {"method": "HSE06", "charge": -3, "stable_for_fermi_levels_eV": [1.99, 5.21], "net_spin_μB": 0, "structure": "One Al lies on a 7-fold site of Zr, with 6 O at 1.82 to 2.17 Å. One Sr lies on a 7-fold site of Zr, with 7 O at 2.30 to 2.56 Å. Those two atoms are 3.74 Å apart.", "energy_eV": {"HSE06": 4303.761}, "of_which_Kumagai_Oba_correction_eV": 1.131, "nearest_atoms": ["Al 1.32 1.30 -0.27", "Sr -1.32 -1.30 0.27", "O 0.68 -0.07 0.74", "O -0.27 2.27 -0.43", "O 0.63 0.48 -1.92", "O 2.11 2.42 1.23", "O 2.45 2.66 -1.30", "O 2.95 0.08 -1.01", "O -0.26 -3.21 -0.45", "O -2.32 0.18 -1.24", "O -0.60 -2.18 2.38", "O -2.74 0.22 1.62", "O -2.70 -2.61 -1.43", "O -3.15 -2.65 1.42"], "next_state_found": {"method": "HSE06", "higher_by_eV": {"HSE06": 0.24}, "net_spin_μB": 0, "structure": "One Al lies on a 7-fold site of Zr, with 6 O at 1.88 to 2.23 Å. One Sr lies on a 7-fold site of Zr, with 7 O at 2.28 to 2.60 Å. Those two atoms are 4.02 Å apart."}}], "search": {"charges_tried": [-5, -4, -3, -2, -1, 0, 1, 2], "r2SCAN_relaxations_in_the_small_cell": 483, "r2SCAN_relaxations_in_the_main_cell": 45, "HSE06_relaxations": 38}, "host_crystal": {"lattice": "relaxed in r²SCAN", "primitive_cell_Å": ["5.1540 0.0000 -0.0098", "0.0000 5.2256 0.0000", "-0.8618 0.0000 5.2606"], "atoms_Å": ["Zr 0.9036 0.2201 1.5249", "Zr 3.3885 5.0055 3.7259", "Zr 3.8195 2.8328 1.0956", "Zr 0.4727 2.3927 4.1552", "O -0.1904 3.8812 2.7459", "O 4.4826 1.3444 2.5049", "O 4.0516 1.2684 5.1352", "O 0.2405 3.9572 0.1156", "O 1.6574 0.8734 3.4432", "O 2.6348 4.3522 1.8076", "O 2.2039 3.4861 4.4379", "O 2.0883 1.7394 0.8129"], "static_permittivity_in_r2SCAN_xx_yy_zz": [22.5, 21.0, 16.8], "supercells": {"small": {"atoms": 72, "nearest_image_Å": 9.6}, "main": {"atoms": 144, "nearest_image_Å": 12.5, "matrix": [[-1, -2, -1], [1, -2, 1], [-2, 1, 1]], "k_point": [0.23, -0.23, 0.208]}, "large": {"atoms": 288, "nearest_image_Å": 16}}}, "notes_on_the_results": {"notes_with_values_in_HSE06_unless_they_name_another_method": ["Al_Zr–Sr_Zr(0) has more of the host's atoms off their sites than at -3, so its further carriers may be held by the rearranged host as much as by the defect.", "Al_Zr–Sr_Zr(-1) has more of the host's atoms off their sites than at -3, so its further carriers may be held by the rearranged host as much as by the defect.", "Al_Zr–Sr_Zr(+1) has a state in which atoms of the host have joined or left their sites to take the further holes, which isn't counted. It would lie under the less positive charges for a Fermi level below 0.90 eV.", "Al_Zr–Sr_Zr(+2) has a state in which atoms of the host have joined or left their sites to take the further holes, which isn't counted. It would lie under the less positive charges for a Fermi level below 0.66 eV.", "Al_Zr(+1) has a state in which atoms of the host have joined or left their sites to take the further holes, which isn't counted. It would lie under the less positive charges for a Fermi level below 1.12 eV. The state that is given lies 0.79 eV above it.", "Al_Zr(+2) has a state in which atoms of the host have joined or left their sites to take the further holes, which isn't counted. It would lie under the less positive charges for a Fermi level below 1.07 eV.", "Sr_Zr(+2) has more bonds between the host's anions than at -2, so its further holes may be held by the rearranged host as much as by the defect.", "Sr_Zr(0) has more of the host's atoms off their sites than at -2, so its further carriers may be held by the rearranged host as much as by the defect.", "Sr_Zr(+1) has a state in which atoms of the host have joined or left their sites to take the further holes, which isn't counted. It would lie under the less positive charges for a Fermi level below 0.81 eV.", "Sr_Zr(+2) has a state in which atoms of the host have joined or left their sites to take the further holes, which isn't counted. It would lie under the less positive charges for a Fermi level below 0.77 eV. The state that is given lies 0.84 eV above it.", "In HSE06 the host traps a hole by itself, 0.17 eV from the band's edge, so a further one that a defect holds no more than 0.05 eV deeper isn't counted."]}, "run_times": ["search of many r²SCAN relaxations, four at a time, in the small cell, 11 runs (72 atoms): 759 to 1,554 s each on 16 vCPUs (AMD EPYC).", "r²SCAN relaxation, in the main cell, 47 runs: 39 to 543 s each on 8 vCPUs (AMD EPYC, Intel Xeon).", "HSE06 band edges, in the primitive cell (12 atoms): 15 s on 32 vCPUs (AMD EPYC).", "r²SCAN band edges, in the primitive cell, 2 runs (12 atoms): 4 to 33 s each on 32 vCPUs (AMD EPYC).", "HSE06 relaxation, in the main cell, 39 runs: 6 to 34 s each on one H100.", "r²SCAN relaxation, in the large cell, 4 runs: 4 to 11 s each on one H100.", "PBE0 relaxation, in the main cell, 4 runs: 5 to 16 s each on one H100.", "PBE0 band edges, in the primitive cell (12 atoms): 13 s on 32 vCPUs (AMD EPYC)."]}